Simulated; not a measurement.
{"material": "amorphous SiO₂/largely crystalline HfO₂ with an oxide layer of 75% Ta and 25% In", "family": "dipole layers between amorphous silica and largely crystalline hafnia", "design": {"dopant": "In", "codopant": "Ta", "share": 75}, "added_cations_1e14_per_cm2": {"In": 1.81, "Ta": 5.44}, "method": "Learned potentials made this structure. NEP89 quenched the two films, and PET-MAD relaxed them, and then, with every mass set to 25 u, melted the middle of the stack at 5000 K, held it at 3200 K for 4.5 ps, cooled it to 1400 K in 9 ps and then to 100 K, and relaxed it. r²SCAN at 500 eV (PAW, Γ point, dipole correction) then relaxed it for up to 12 steps, towards 0.12 eV/Å. Atoms tagged 0 stayed where the potentials put them, and those tagged 2 moved as one body. The undoped stacks' and crystalline oxides' values were calculated beforehand in the DFT code, with the same PAW files. A threshold shift is the vacuum step of a blank, which is the same stack with a layer of HfO₂, less this stack's.", "check_against_measurements": "This method missed its check: for six elements, differences between mean shifts were 0.32 V off, where 0.25 was allowed and predicting no change gives 0.44. That supports a large change's direction, and not its size. The other quantities are unchecked. No measured shift was compared for In.", "limits": "There is no silicon channel, gate metal or fixed charge, and the layer was put at the interface by hand. The potentials have no explicit long-range electrostatics. PET-MAD's energies favour large dipoles more than r²SCAN's do, so it probably exaggerates differences between layers. The slab's free faces can set its gap. The melt's height is fixed by an assumed volume for each oxide, which the added thickness mostly repeats.", "note": "This is one small glass. Its step scatters from glass to glass by 0.6 to 1.2 V, depending on the layer, so only the mean of many is a prediction. A state's shares are as the DFT code divides it among the atoms, and another division would give other shares.", "zero_of_the_shifts": "The blank only adds HfO₂ to HfO₂, which should shift nothing, yet its vacuum step lies 0.26 ± 0.05 V from that of the stack with no layer, for an unknown cause. So the zero of these shifts is unsure by about that much, and those from the blank were mostly more negative than the measured ones. This layer's mean shift is negative from the blank and positive from the stack with no layer, so the calculation doesn't show which way it moves a threshold.", "threshold_shift_of_all_cells_V": {"mean": -0.148, "standard_error": 0.063, "cells": 125, "mean_from_the_stack_with_no_layer": 0.108}, "r2SCAN": {"vacuum_step_hafnia_less_silica_eV": -0.523, "slab_gap_eV": 3.268, "highest_filled_state_shares": {"O": 0.96, "Si": 0.0, "Hf": 0.03, "Ta": 0.01, "In": 0.0}, "lowest_empty_state_shares": {"O": 0.54, "Si": 0.04, "Hf": 0.06, "Ta": 0.03, "In": 0.32}, "threshold_shift_V": -0.892, "largest_force_left_eV_per_angstrom": 0.177, "dopants": {"In": {"effective_coordination_number": 4.28, "oxygen_bond_angstrom": 2.087, "share_of_its_oxygens_on_Si": 0.33, "share_of_its_oxygens_on_Hf": 0.44}, "Ta": {"effective_coordination_number": 4.88, "oxygen_bond_angstrom": 1.919, "share_of_its_oxygens_on_Si": 0.13, "share_of_its_oxygens_on_Hf": 0.8}}, "Si_O_Si_bridges": 43, "oxygens_on_one_Si": 10, "O_O_bonds": 0}, "structure_from_the_learned_potentials": {"cell_angstrom": [10.5, 10.5, 29.0], "elements": "O O O O O Si Si O Si Si Si O Si Si O O O Si O Si Si O O Si Si Si O O O O O Si O O O O O O O O Si O O O Si O O O O O O O O Si O O O Si Si O Si Si Si O Si O Si O O O O O Hf O O O Hf O Hf O O O O O O O Hf O O O Hf Hf O O O O Hf O O O O O O Hf Hf O Hf O Hf O O Hf O O Hf Hf O O Hf O Hf O Hf O Hf O Hf O O Hf O Hf O O Hf O O O O O O O Hf Hf O O O O O O O O O Ta O In O O Ta Ta Ta O O O Ta O O Ta In O", "tags": "10101100000011110010110100110001001100111010000101011100101101001011011021122222121211221221222121211111111222211122211221121112221212122121121111111111111111111111111111", "positions_angstrom": [[2.963, 6.785, 11.982], [6.463, 9.793, 5.012], [9.291, 7.782, 10.393], [7.145, 3.904, 5.393], [6.004, 7.624, 14.604], [9.475, 0.898, 8.833], [5.062, 9.721, 5.85], [4.737, 3.018, 5.936], [2.286, 0.317, 5.93], [1.471, 7.931, 7.199], [6.609, 5.971, 8.286], [3.157, 4.156, 7.666], [3.118, 3.096, 13.494], [2.316, 5.336, 11.678], [1.429, 8.313, 8.796], [6.422, 4.929, 13.295], [5.326, 6.929, 7.911], [5.747, 4.28, 6.128], [3.27, 4.169, 12.266], [3.699, 2.698, 7.126], [1.478, 9.657, 9.695], [4.623, 1.635, 10.821], [3.79, 0.089, 5.294], [7.35, 3.553, 13.552], [8.681, 3.822, 5.961], [6.807, 9.943, 8.28], [10.495, 10.379, 9.678], [4.185, 8.926, 11.166], [4.597, 8.189, 5.741], [6.177, 4.528, 7.679], [0.676, 4.201, 8.305], [3.57, 1.586, 9.618], [8.748, 3.639, 7.581], [8.982, 10.395, 5.073], [0.845, 5.253, 12.317], [7.046, 6.14, 9.848], [1.889, 9.407, 6.642], [8.011, 6.479, 7.565], [9.698, 2.345, 9.541], [7.872, 0.58, 8.875], [2.147, 4.118, 8.953], [4.516, 2.015, 8.345], [6.75, 2.477, 12.48], [9.978, 0.842, 7.29], [9.97, 1.032, 5.674], [5.452, 10.163, 7.39], [8.366, 7.775, 5.25], [2.391, 2.7, 9.725], [2.732, 6.909, 6.947], [1.612, 9.059, 11.27], [0.962, 0.732, 5.066], [3.015, 8.823, 13.599], [2.728, 0.171, 9.463], [2.969, 8.381, 12.073], [9.45, 2.54, 5.314], [2.49, 1.681, 6.804], [6.346, 4.62, 18.728], [7.912, 9.303, 5.591], [5.766, 9.238, 11.207], [6.288, 9.305, 9.677], [9.066, 6.73, 6.305], [8.579, 6.32, 10.486], [4.341, 6.862, 6.602], [4.889, 5.607, 5.696], [5.423, 1.556, 12.236], [9.337, 5.275, 5.623], [9.709, 3.821, 8.864], [6.541, 8.007, 11.93], [0.046, 7.358, 6.635], [2.332, 5.276, 10.045], [9.334, 5.013, 9.885], [7.828, 9.237, 7.225], [9.405, 9.257, 22.448], [4.047, 5.406, 20.243], [0.138, 2.269, 16.122], [0.017, 0.507, 22.168], [6.736, 7.507, 23.538], [5.585, 2.257, 23.978], [4.145, 2.255, 22.458], [2.777, 9.248, 23.92], [8.872, 0.366, 18.266], [0.332, 5.757, 23.984], [5.778, 5.564, 16.49], [5.585, 5.76, 23.978], [5.473, 8.003, 17.125], [3.28, 2.235, 20.152], [6.737, 4.008, 23.544], [2.775, 5.752, 23.932], [3.933, 9.429, 20.445], [0.018, 4.005, 22.171], [9.402, 2.257, 22.45], [5.149, 9.04, 18.902], [2.74, 0.505, 21.973], [5.265, 4.005, 22.162], [2.776, 2.248, 23.937], [6.087, 7.107, 19.446], [9.403, 5.757, 22.446], [3.14, 4.752, 17.862], [0.333, 2.254, 23.988], [9.253, 2.281, 20.209], [0.901, 0.579, 18.617], [2.9, 2.037, 16.856], [10.403, 8.959, 16.454], [1.913, 3.794, 16.484], [0.348, 1.327, 14.31], [0.655, 4.997, 15.365], [10.09, 2.076, 18.122], [5.266, 7.503, 22.152], [4.148, 5.753, 22.457], [2.742, 7.493, 21.972], [8.024, 2.261, 23.916], [10.116, 5.518, 13.836], [9.897, 10.492, 13.17], [6.724, 9.291, 20.206], [1.485, 7.502, 23.557], [1.483, 4.002, 23.564], [7.993, 4.007, 21.959], [4.85, 0.119, 15.574], [7.756, 3.796, 19.899], [7.992, 0.511, 21.958], [6.734, 0.508, 23.541], [5.543, 2.699, 17.128], [2.552, 0.358, 19.839], [8.024, 9.258, 23.908], [2.5, 4.116, 19.808], [1.001, 3.475, 18.469], [7.524, 0.618, 19.785], [2.74, 3.995, 21.98], [0.334, 9.255, 23.985], [4.15, 9.253, 22.45], [8.52, 6.172, 12.123], [1.485, 0.503, 23.559], [8.31, 3.135, 17.966], [0.021, 7.508, 22.163], [10.304, 9.308, 18.521], [5.585, 9.257, 23.971], [8.025, 5.761, 23.91], [1.302, 9.214, 20.199], [7.995, 7.505, 21.956], [6.582, 2.278, 20.237], [8.631, 5.824, 20.22], [5.263, 0.507, 22.156], [7.268, 7.062, 16.393], [4.762, 5.912, 18.34], [1.357, 5.684, 20.372], [7.091, 3.161, 15.093], [3.553, 10.288, 18.154], [4.325, 1.993, 13.338], [8.942, 3.853, 13.478], [9.19, 9.04, 20.263], [8.361, 6.828, 14.541], [0.652, 7.46, 18.57], [5.983, 0.332, 18.341], [6.944, 3.978, 16.829], [3.47, 7.504, 18.769], [4.341, 8.654, 15.35], [8.28, 7.923, 18.02], [2.542, 7.862, 16.012], [7.87, 7.563, 19.872], [6.968, 6.71, 13.25], [4.512, 1.139, 17.063], [3.164, 3.832, 14.908], [0.279, 7.661, 13.698], [1.663, 2.349, 13.337], [1.948, 7.403, 19.887], [6.0, 0.024, 12.178], [8.258, 5.402, 16.662], [1.156, 8.678, 15.136], [10.021, 8.824, 12.023], [1.571, 10.498, 14.981]]}, "structure_after_r2SCAN": {"cell_angstrom": [10.5, 10.5, 29.0], "elements": "O O O O O Si Si O Si Si Si O Si Si O O O Si O Si Si O O Si Si Si O O O O O Si O O O O O O O O Si O O O Si O O O O O O O O Si O O O Si Si O Si Si Si O Si O Si O O O O O Hf O O O Hf O Hf O O O O O O O Hf O O O Hf Hf O O O O Hf O O O O O O Hf Hf O Hf O Hf O O Hf O O Hf Hf O O Hf O Hf O Hf O Hf O Hf O O Hf O Hf O O Hf O O O O O O O Hf Hf O O O O O O O O O Ta O In O O Ta Ta Ta O O O Ta O O Ta In O", "tags": "10101100000011110010110100110001001100111010000101011100101101001011011021122222121211221221222121211111111222211122211221121112221212122121121111111111111111111111111111", "positions_angstrom": [[2.668, 6.648, 12.122], [6.463, 9.793, 5.012], [9.2, 7.609, 10.354], [7.145, 3.904, 5.393], [5.484, 7.074, 14.408], [9.448, 0.872, 8.824], [5.062, 9.721, 5.85], [4.737, 3.018, 5.936], [2.286, 0.317, 5.93], [1.471, 7.931, 7.199], [6.609, 5.971, 8.286], [3.157, 4.156, 7.666], [2.708, 2.787, 13.454], [2.104, 5.186, 11.739], [1.378, 8.256, 8.781], [6.247, 4.57, 13.034], [5.326, 6.929, 7.911], [5.747, 4.28, 6.128], [2.99, 3.995, 12.375], [3.699, 2.698, 7.126], [1.395, 9.597, 9.675], [4.49, 1.437, 10.772], [3.79, 0.089, 5.294], [7.081, 3.201, 13.449], [8.681, 3.822, 5.961], [6.807, 9.943, 8.28], [10.407, 10.295, 9.637], [4.046, 8.518, 10.893], [4.597, 8.189, 5.741], [6.177, 4.528, 7.679], [0.676, 4.201, 8.305], [3.498, 1.5, 9.546], [8.748, 3.639, 7.581], [8.982, 10.395, 5.073], [0.589, 5.057, 12.266], [6.979, 6.03, 9.846], [1.889, 9.407, 6.642], [8.011, 6.479, 7.565], [9.724, 2.301, 9.532], [7.838, 0.603, 8.849], [2.14, 4.086, 8.952], [4.516, 2.015, 8.345], [6.498, 2.063, 12.465], [9.978, 0.842, 7.29], [9.97, 1.032, 5.674], [5.452, 10.163, 7.39], [8.366, 7.775, 5.25], [2.342, 2.631, 9.654], [2.732, 6.909, 6.947], [1.474, 8.969, 11.217], [0.962, 0.732, 5.066], [2.982, 8.89, 13.369], [2.632, 0.103, 9.375], [2.833, 8.238, 11.951], [9.45, 2.54, 5.314], [2.49, 1.681, 6.804], [5.664, 3.982, 18.661], [7.912, 9.303, 5.591], [5.588, 8.984, 11.12], [6.282, 9.27, 9.67], [9.066, 6.73, 6.305], [8.496, 6.171, 10.495], [4.341, 6.862, 6.602], [4.889, 5.607, 5.696], [5.11, 1.247, 12.25], [9.337, 5.275, 5.623], [9.72, 3.772, 8.854], [6.414, 7.796, 11.86], [0.046, 7.358, 6.635], [2.291, 5.18, 10.11], [9.282, 4.904, 9.886], [7.828, 9.237, 7.225], [8.592, 8.619, 22.325], [3.258, 4.851, 20.169], [-0.498, 1.856, 15.924], [-0.795, -0.13, 22.046], [5.924, 6.869, 23.416], [4.772, 1.619, 23.855], [3.333, 1.617, 22.336], [1.964, 8.611, 23.798], [8.156, -0.225, 18.151], [-0.48, 5.12, 23.861], [5.144, 5.174, 16.472], [4.773, 5.123, 23.855], [5.105, 7.904, 16.831], [2.51, 1.628, 20.036], [5.925, 3.37, 23.421], [1.963, 5.114, 23.809], [3.092, 8.65, 20.271], [-0.794, 3.368, 22.049], [8.59, 1.62, 22.328], [4.432, 8.475, 18.691], [1.927, -0.132, 21.85], [4.453, 3.367, 22.039], [1.964, 1.61, 23.814], [5.439, 6.524, 19.062], [8.591, 5.12, 22.324], [2.389, 4.097, 17.834], [-0.479, 1.617, 23.865], [8.512, 1.631, 20.079], [0.179, -0.006, 18.501], [2.177, 1.485, 16.807], [9.744, 8.609, 16.37], [1.221, 3.227, 16.404], [-0.319, 1.306, 13.918], [0.161, 4.625, 15.26], [9.373, 1.45, 17.9], [4.454, 6.866, 22.03], [3.336, 5.116, 22.335], [1.93, 6.855, 21.85], [7.212, 1.623, 23.793], [9.771, 5.26, 13.712], [9.279, 10.538, 12.714], [5.96, 8.664, 20.046], [0.673, 6.865, 23.434], [0.671, 3.364, 23.441], [7.18, 3.369, 21.836], [4.272, -0.142, 15.478], [7.089, 3.16, 19.786], [7.18, -0.126, 21.836], [5.921, -0.13, 23.419], [4.835, 2.321, 16.884], [1.814, -0.257, 19.695], [7.212, 8.62, 23.786], [1.655, 3.513, 19.724], [0.21, 2.873, 18.392], [6.807, 0.017, 19.679], [1.928, 3.357, 21.857], [-0.478, 8.617, 23.862], [3.337, 8.616, 22.327], [8.35, 5.928, 12.099], [0.673, -0.135, 23.437], [7.618, 2.544, 17.802], [-0.792, 6.87, 22.04], [9.593, 8.685, 18.455], [4.773, 8.619, 23.848], [7.212, 5.123, 23.788], [0.555, 8.585, 20.069], [7.183, 6.867, 21.833], [5.877, 1.684, 20.134], [7.885, 5.213, 20.112], [4.451, -0.131, 22.034], [6.679, 6.624, 16.338], [4.048, 5.158, 18.308], [0.647, 5.202, 20.155], [6.694, 2.873, 14.974], [2.869, 9.761, 18.034], [3.959, 1.736, 13.265], [8.714, 3.378, 13.404], [8.434, 8.447, 20.185], [7.93, 6.414, 14.541], [0.165, 6.95, 18.301], [5.241, -0.129, 18.296], [6.324, 3.543, 16.727], [2.912, 6.88, 18.437], [3.93, 8.359, 15.126], [7.761, 7.392, 17.97], [2.054, 7.744, 15.764], [7.141, 6.969, 19.763], [6.656, 6.394, 13.141], [3.872, 0.716, 17.013], [2.605, 3.355, 14.937], [-0.189, 7.494, 13.584], [1.26, 2.088, 13.1], [1.408, 6.862, 19.678], [5.585, -0.312, 12.209], [7.621, 4.956, 16.721], [0.533, 8.488, 15.09], [9.784, 8.783, 11.904], [0.728, 10.243, 14.56]]}, "run_times": ["melt and quench of 2 cells with the learned potential PET-MAD, 64 runs (170 atoms): 2,376 to 5,275 s each on 4 vCPUs (AMD EPYC, Intel Xeon).", "r²SCAN relaxation, 128 runs (170 atoms): 103 to 959 s each on 16 vCPUs (AMD EPYC, Intel Xeon).", "HSE06 single point, 4 runs (170 atoms): 453 to 756 s each on 16 vCPUs (AMD EPYC, Intel Xeon)."]}